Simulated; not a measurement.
{"film": "amorphous In–Ga oxide (In:Ga = 1:2)", "defect": "a proton", "series": "Protons in whole cells of amorphous In–Ga–Zn oxides, from film to film", "method": "Plane-wave PAW DFT in our DFT code, at the one k-point (¼, ¼, ¼) and at the film's own fixed lattice. r²SCAN found the structures, with the middle of a smooth cutoff at 330 eV in the searches and then at 540 eV. HSE06, DD-PBE0 and HISS are single points at those structures, at 510 eV. DD-PBE0 has 1/ε∞ = 0.284 of exact exchange, by the film's calculated ε∞, and HISS is a double range-separated hybrid. An even number of electrons was relaxed without spin, and then tested for a lower magnetic state in r²SCAN, but not in the hybrids. \"HSE06, relaxed\" has each structure converged again in HSE06. The search alone was at the k-point (½, ½, ½). A site is named by the metals about its O in the perfect film. The proton was relaxed from three starts on every O, and from more on the lower ones, with no anneal of the film. The hydride was relaxed in holes throughout the cell, and again about the lowest. A minimum or a hop wasn't kept if its atoms that move over 0.5 Å are 20 or more, and form a chain across the cell, and so join their own images. A glass can relax for good when it's disturbed. So at low or limiting minima the defect was undone and the film relaxed, and any gain of over 0.05 eV was added back there, and at each minimum that is nearer to that film than to the first. That test can miss a gain, so a low site may still owe some of its depth to one. It can also find a gain that a form hadn't taken, which puts that form too high. H⁻ was also searched at a few single sites of the same cell, at (¼, ¼, ¼) and with its hops. The lowest of those forms count too where, after tests for a chain and for a gain, they lie clearly under the others in r²SCAN or in a hybrid's single point. At −1, H was also searched throughout the cell as a hydroxyl beside two electrons that metals trap, mostly by drawing two metals together as the O between them made way. That search was at (¼, ¼, ¼), and passed over any form whose undoing left the glass itself lower. Each such form has its own correction for images. It had no hops, so how fast it arises is unknown. Hops between those minima were then tried in rounds, the likeliest to carry the flow first, by nudged elastic bands or from guessed saddles, and each saddle was converged and relaxed down both sides. It gets the lesser of their gains, and lies no lower than either. A converged elastic band also joins its own ends, at its top, and a low one that failed to was run longer, with twice the images. A band can step over a narrow saddle or a gain, or pass through a minimum or a hop that spans the cell, and so may join its ends too low. The search paired only minima whose O lie within 3.5 Å in the perfect film, and tried at most two hops between two O. But the film can shift two O together, so a last stage also allowed pairs whose O lie further apart, and any hop that was guessed to be low. It tried those that were likely to lower the way across, in up to six rounds. The long-range barrier is the top of the lowest way that was found from a site to its own periodic image, over the cell's lowest site, without the zero-point energy. The diffusivity D is that of one defect in equilibrium on the whole periodic network, as the mean of three axes. The search aims at the lowest way in any direction, so D is often that of one channel, which repeats from cell to cell. Rates are from harmonic transition-state theory with quantum modes and no thermal expansion, times Skodje and Truhlar's tunnelling factor for a parabolic barrier. A prefactor is one saddle's rate divided by exp(−barrier/kT), so it includes the zero-point energy, which the barrier leaves out. Every method's rate has r²SCAN's prefactor, in which any other mode within 15 cm⁻¹ of zero counts as 15. The modes are the whole cell's, at the search's settings. A site's share of the time includes its vibrations' free energy, and a rate from the lowest site counts only for that site's share. Only the sites and saddles that matter most were converged at 540 eV, and have their own hybrids and modes. The rest keep the search's energies, moved as those moved on average, though a hybrid can reorder them by a few tenths of an eV. A linear fit of ours, of the hybrids' energies to interatomic distances, then picked any further minima of charge +1 that a hybrid might put under the lowest, and up to three of those were converged too. One was passed over if it lay in another relaxed film, or if its own or a neighbour's undoing showed a gain in r²SCAN, or by that fit one of over half its depth in a hybrid. No value is the fit's. It also picked saddles to converge, where their assumed heights made a hybrid's way across seem too low or too high. A step's free energy is never taken as lower than that of either end. Where unconverged minima more than halved D in that way, the weightiest were converged too. A missed hop would make D too low, and a missed deeper site too high. A real film also has rarer and deeper sites than one cell, and other defects that trap, so fewer defects should move more slowly there. A formation energy has the Fermi level at the same method's conduction edge, with the atoms at rest, counts O from ½O₂ and H from ½H₂, and has Kumagai and Oba's correction for a charge's images, as the mean over the cell's converged structures at that charge. The level is the Fermi level at which the lowest forms that were found at the two charges tie, wherever they lie in the cell. It's counted from that edge, so one in the gap is negative. D at the edge is for the Fermi level at the conduction edge, if the proton freely becomes the cell's lowest hydride or, where that was searched, its lowest hydroxyl beside two trapped electrons, which are assumed not to move. It counts H's own three modes in each. A hydride can in fact hop, which may raise it by several decades where the (+1/−1) level is in the gap, while a lower form at −1 would lower it. In, Ga and Zn count as bonded to O within 2.65, 2.35 and 2.5 Å, and to H within 2.45, 2.2 and 2.25. A bond to O is broken or made if it passes that by 0.15 Å on both sides. Each quantity is over those cells that have it. In 1 of the cells a low site came from another search, and is taken to be in equilibrium with the rest, though no hop joins it to the network.", "film's_making": "The film is modelled by 8 cubic, periodic and stoichiometric cells of 180 atoms, with no surface and no hydrogen of their own. A learned potential cooled each from a melt, at 10 K/ps from 1,900 to 700 K, at no pressure. r²SCAN relaxed the cells to zero pressure, though a cube keeps a shear stress of about 1 GPa, and aged them: it put a vacancy (neutral, and +2) or a proton at each O, or a hydride beside each metal atom, relaxed, undid that and relaxed again, and kept any form that was over 0.04 eV lower with no O–O or metal–metal bond. A wider search can still find lower ones. A sputtered or ALD film isn't made so, and its structure may differ.", "known_errors": {"sites": "In six cells of different compositions, r²SCAN's search for the proton went on with more starts at every O and about 70% more hops, which lowered the lowest site in one, by 0.06 eV. An anneal by a learned potential, of 32 ps at up to 900 K, then led to a deeper site in two, by 0.12 and 0.18 eV (9 and 15% of the long-range barrier), or in all six, by up to 0.5, if changes that span the cell count. None of those cells was of lowered density. Some of a site's depth in a hybrid may be a gain of the film's that r²SCAN lacks. The remaining tests were of defects at single sites in such films. Forms in five compositions were relaxed again in cells eight times as large, in r²SCAN at the lower cutoff and with no new search. Some bare vacancies then gave their electrons to the band, and fell by 0.4 to 1.5 eV (30% of r²SCAN's gap or more), so the small cell can hold forms that a film wouldn't. They were all three neutral ones whose filled level lay within 0.3 eV of the conduction edge, three of 13 from there to 0.7, and seven of nine at +1 within 0.6, but none of 13 deeper forms. With electrons kept at the defect, 39 levels moved by 0.05 eV (root mean square; 4% of that gap), and 81 formation energies by 0.06, but 20 others, in which more than five atoms move over 0.5 Å, by 0.18 (15%). At the same structures, 16 r²SCAN levels differed in VASP by 0.04 eV, and 40 formation energies by 0.07 (root mean squares; 3 and 5% of the gap). From each method's conduction edge, 29 levels lay on average 0.57 eV higher in r²SCAN than in the RPA with G₀W₀'s edge, and 0.40 higher in HSE06 (19 and 14% of G₀W₀'s gap). DD-PBE0's and HISS's differed from the RPA's by 2 and 5% of it (root mean squares), though their gaps are 17% wider. Those tests were made before the hydroxyl was searched at −1. With about twice the starts its energy stayed within 0.05 eV at 17 of 24 sites, fell at six, by up to 0.3 eV (about 25% of r²SCAN's gap), and rose at one, by 0.4. A site then also starts from the whole cell's other minima, which lowered about one in eight, by a median of 0.3 eV and up to 1.2. Others may be missed by as much. In cells eight times as large, 20 forms with two electrons trapped beside one H were relaxed again too. Five of the nine whose filled level lay over r²SCAN's conduction edge or within 0.3 eV of it gave them to the band, but none of 11 deeper ones. With their electrons kept, their levels moved by 0.05 eV (root mean square; 3% of r²SCAN's gap). With the hydroxyl, 13 r²SCAN levels differed in VASP by 0.02 eV (2% of the gap), and 11 lay on average 0.57 eV over the RPA's, HSE06's 0.36 over, DD-PBE0's 0.04 under and HISS's 0.06 over (19, 12, 1 and 2% of G₀W₀'s gap). The correction for images puts its whole charge at the H, which by a model of two point charges lowers its level by about 0.02 eV.", "diffusion": "In six cells of different compositions, r²SCAN's search went on with more starts at every O and about 70% more hops, but within its limits on which minima it pairs. That moved the barrier by at most 0.04 eV (3%), and D at 300 °C by at most 0.4 of a decade. An anneal by a learned potential, of 32 ps at up to 900 K, then led to a deeper site in two, by 0.12 and 0.18 eV (9 and 15% of the barrier, and about a decade in D), or in all six, by up to 0.5, if changes that span the cell count. In 14 cells the lowest site and the two weightiest saddles were converged again in a cell eight times as large, in r²SCAN at the lower cutoff and with no new search. The heights of 27 saddles moved by 0.12 eV (root mean square; 9% of the mean barrier), and by up to 0.3, while 1 didn't converge. None of those cells was of lowered density. Some of a site's depth in a hybrid may be a gain of the film's that r²SCAN lacks. The remaining tests were of single hops in such films. At the full cutoff and with opposite finite differences, 12 hops' r²SCAN prefactors moved by 0.08 of a decade (root mean square; 20%), but the harmonic approximation itself wasn't tested. At the same structures, 31 r²SCAN barriers differed in VASP by 0.05 eV (root mean square; 6%). Against the RPA at the same structures, 36 barriers of defects with H were on average 12% lower in r²SCAN, and 7 to 8% in HSE06 and DD-PBE0, while HISS's scattered by 12%. For 24 of bare vacancies, the root mean square difference was 5% in HSE06 and DD-PBE0, 10% in r²SCAN and 14% in HISS."}, "lab_check": {"sites": "We found no measured thermodynamic level or formation energy of this defect in an amorphous film, so those and their trends with composition are unchecked. r²SCAN and HSE06 make H a shallow donor in crystalline ZnO, In₂O₃ and β-Ga₂O₃, as H or muonium is observed to be, while DD-PBE0 and HISS put its (+1/−1) level 0.3 eV under β-Ga₂O₃'s conduction edge. In dense amorphous InGaZnO₄ each method makes the lowest H⁺ stabler than the lowest H⁻ up to the conduction edge, in all eight cells, and in HSE06 no neutral atom was stable at any of 58 sites, as measured carriers and muons imply. A hydroxyl beside two trapped electrons, which was searched after that check, is stabler than the cell's lowest H⁺ at the edge in one of them in DD-PBE0 and HISS, and in none in r²SCAN or HSE06. With no bar set, H⁻'s filled level there (at the 50 or so sites where it stood out from the valence band) was on average 27% shallower in HSE06 than a measured state that grows with H but may be OH's, and 3 to 6% deeper in HISS and DD-PBE0. Five of hydrogen's harmonic wavenumbers in crystalline ZnO and In₂O₃ were 5.3% from measured ones in r²SCAN (root mean square, with the stretches' anharmonicity taken out), which just misses our bar of 5%. HSE06's gap of amorphous InGaZnO₄ is 21% under measured ones, and DD-PBE0's and HISS's are 8 to 9% over.", "diffusion": "For H⁺ in crystalline In₂O₃, HSE06's diffusivity at 450 °C was 6 times the measured one, within our bar of 30 times, but its activation energy was 44% (0.21 eV) too high, which misses our bar of 25%. In amorphous InGaZnO₄, HSE06's diffusivity (a geometric mean of eight cells) was off from four measured ones by a factor of 12 (from the logarithms' root mean square), within the bar of 30, being about 12 times too low at 100 °C and 19 times too high at 400. Its activation energy was 54% (0.44 eV) over the slope through those four, which misses the bar of 25%, and the other methods' were 46 to 68% over. The search was widened after the first comparison, in which HSE06 had a factor of 14 and 61%. The four are from one study, by way of a later paper's figure, of films rich in H whose ratio we took to be 1:1:1, and don't lie on one line: deuterium's slope up to 200 °C is 0.89 eV, and H's from 300 °C is 1.29. In crystalline ZnO, where we set no bar as measured slopes disagree, HSE06's diffusivity at 300 °C was about 85 times two measured ones, which traps may lower. Models of films' anneals and transistors' drift that were built on like calculations have missed their tests against measurements."}, "density_g/cm³": 5.82, "cells": 8, "the level (+1/−1) between a cell's lowest forms, with H⁻ alone at −1, from the conduction edge, in eV": {"cells": 8, "mean": {"r²SCAN": 0.88, "HSE06": 0.74, "DD-PBE0": 0.31, "HISS": 0.39, "HSE06, relaxed": 0.7}, "standard_deviation": {"r²SCAN": 0.08, "HSE06": 0.09, "DD-PBE0": 0.09, "HISS": 0.1, "HSE06, relaxed": 0.09}, "least": {"r²SCAN": 0.78, "HSE06": 0.61, "DD-PBE0": 0.17, "HISS": 0.23, "HSE06, relaxed": 0.58}, "most": {"r²SCAN": 1.02, "HSE06": 0.89, "DD-PBE0": 0.46, "HISS": 0.56, "HSE06, relaxed": 0.86}}, "the level (+1/−1) between a cell's lowest forms, with the lower of H⁻ and a hydroxyl beside two trapped electrons, from the conduction edge, in eV": {"cells": 8, "mean": {"r²SCAN": 0.63, "HSE06": 0.45, "DD-PBE0": 0.03, "HISS": 0.18, "HSE06, relaxed": 0.41}, "standard_deviation": {"r²SCAN": 0.1, "HSE06": 0.1, "DD-PBE0": 0.1, "HISS": 0.13, "HSE06, relaxed": 0.1}, "least": {"r²SCAN": 0.51, "HSE06": 0.31, "DD-PBE0": -0.11, "HISS": -0.01, "HSE06, relaxed": 0.29}, "most": {"r²SCAN": 0.79, "HSE06": 0.57, "DD-PBE0": 0.15, "HISS": 0.3, "HSE06, relaxed": 0.54}}, "a cell's lowest formation energy at charge +1, with the Fermi level at the conduction edge, in eV": {"cells": 8, "mean": {"r²SCAN": -1.02, "HSE06": -0.86, "DD-PBE0": -0.46, "HISS": -0.61, "HSE06, relaxed": -0.84}, "standard_deviation": {"r²SCAN": 0.13, "HSE06": 0.13, "DD-PBE0": 0.15, "HISS": 0.2, "HSE06, relaxed": 0.14}, "least": {"r²SCAN": -1.19, "HSE06": -1.06, "DD-PBE0": -0.67, "HISS": -0.96, "HSE06, relaxed": -1.02}, "most": {"r²SCAN": -0.87, "HSE06": -0.74, "DD-PBE0": -0.32, "HISS": -0.41, "HSE06, relaxed": -0.71}}, "a cell's lowest formation energy at charge −1 as H⁻, with the Fermi level at the conduction edge, in eV": {"cells": 8, "mean": {"r²SCAN": 0.75, "HSE06": 0.61, "DD-PBE0": 0.15, "HISS": 0.17, "HSE06, relaxed": 0.57}, "standard_deviation": {"r²SCAN": 0.13, "HSE06": 0.12, "DD-PBE0": 0.11, "HISS": 0.12, "HSE06, relaxed": 0.11}, "least": {"r²SCAN": 0.63, "HSE06": 0.48, "DD-PBE0": 0.02, "HISS": 0.01, "HSE06, relaxed": 0.44}, "most": {"r²SCAN": 0.95, "HSE06": 0.78, "DD-PBE0": 0.32, "HISS": 0.34, "HSE06, relaxed": 0.72}}, "the long-range barrier at charge +1, in eV": {"cells": 8, "mean": {"r²SCAN": 1.32, "HSE06": 1.35, "DD-PBE0": 1.38, "HISS": 1.49, "HSE06, relaxed": 1.36}, "standard_deviation": {"r²SCAN": 0.16, "HSE06": 0.18, "DD-PBE0": 0.19, "HISS": 0.23, "HSE06, relaxed": 0.17}, "least": {"r²SCAN": 1.11, "HSE06": 1.16, "DD-PBE0": 1.17, "HISS": 1.24, "HSE06, relaxed": 1.16}, "most": {"r²SCAN": 1.52, "HSE06": 1.61, "DD-PBE0": 1.67, "HISS": 1.92, "HSE06, relaxed": 1.61}}, "D's activation energy from 100 to 400 °C, in eV": {"cells": 8, "mean": {"r²SCAN": 1.27, "HSE06": 1.29, "DD-PBE0": 1.31, "HISS": 1.41, "HSE06, relaxed": 1.3}, "standard_deviation": {"r²SCAN": 0.14, "HSE06": 0.17, "DD-PBE0": 0.18, "HISS": 0.23, "HSE06, relaxed": 0.17}, "least": {"r²SCAN": 1.09, "HSE06": 1.1, "DD-PBE0": 1.09, "HISS": 1.13, "HSE06, relaxed": 1.1}, "most": {"r²SCAN": 1.49, "HSE06": 1.56, "DD-PBE0": 1.59, "HISS": 1.83, "HSE06, relaxed": 1.57}}, "the formation energy at charge +1 at the top of the lowest way of hops across a cell, with the Fermi level at the conduction edge, in eV": {"cells": 8, "mean": {"r²SCAN": 0.31, "HSE06": 0.49, "DD-PBE0": 0.92, "HISS": 0.87, "HSE06, relaxed": 0.52}, "standard_deviation": {"r²SCAN": 0.06, "HSE06": 0.08, "DD-PBE0": 0.09, "HISS": 0.09, "HSE06, relaxed": 0.08}, "least": {"r²SCAN": 0.23, "HSE06": 0.38, "DD-PBE0": 0.81, "HISS": 0.78, "HSE06, relaxed": 0.41}, "most": {"r²SCAN": 0.4, "HSE06": 0.61, "DD-PBE0": 1.06, "HISS": 1.06, "HSE06, relaxed": 0.65}}, "log10 of D, in cm²/s, at 100 °C": {"cells": 8, "mean": {"r²SCAN": -18.7, "HSE06": -18.9, "DD-PBE0": -19.1, "HISS": -20.2, "HSE06, relaxed": -19.0}, "standard_deviation": {"r²SCAN": 1.9, "HSE06": 2.1, "DD-PBE0": 2.2, "HISS": 2.9, "HSE06, relaxed": 2.1}}, "log10 of D, in cm²/s, at 200 °C": {"cells": 8, "mean": {"r²SCAN": -15.0, "HSE06": -15.2, "DD-PBE0": -15.4, "HISS": -16.2, "HSE06, relaxed": -15.3}, "standard_deviation": {"r²SCAN": 1.5, "HSE06": 1.6, "DD-PBE0": 1.7, "HISS": 2.2, "HSE06, relaxed": 1.6}}, "log10 of D, in cm²/s, at 300 °C": {"cells": 8, "mean": {"r²SCAN": -12.7, "HSE06": -12.8, "DD-PBE0": -12.9, "HISS": -13.6, "HSE06, relaxed": -12.9}, "standard_deviation": {"r²SCAN": 1.2, "HSE06": 1.3, "DD-PBE0": 1.4, "HISS": 1.8, "HSE06, relaxed": 1.3}}, "log10 of D, in cm²/s, at 400 °C": {"cells": 8, "mean": {"r²SCAN": -11.0, "HSE06": -11.1, "DD-PBE0": -11.2, "HISS": -11.8, "HSE06, relaxed": -11.2}, "standard_deviation": {"r²SCAN": 1.0, "HSE06": 1.1, "DD-PBE0": 1.2, "HISS": 1.5, "HSE06, relaxed": 1.1}}, "log10 of D at the edge, in cm²/s, at 100 °C": {"cells": 8, "mean": {"r²SCAN": -18.7, "HSE06": -18.9, "DD-PBE0": -20.0, "HISS": -20.3, "HSE06, relaxed": -19.0}, "standard_deviation": {"r²SCAN": 1.9, "HSE06": 2.1, "DD-PBE0": 2.0, "HISS": 2.8, "HSE06, relaxed": 2.1}}, "log10 of D at the edge, in cm²/s, at 200 °C": {"cells": 8, "mean": {"r²SCAN": -15.0, "HSE06": -15.2, "DD-PBE0": -16.1, "HISS": -16.3, "HSE06, relaxed": -15.3}, "standard_deviation": {"r²SCAN": 1.5, "HSE06": 1.6, "DD-PBE0": 1.6, "HISS": 2.1, "HSE06, relaxed": 1.6}}, "log10 of D at the edge, in cm²/s, at 300 °C": {"cells": 8, "mean": {"r²SCAN": -12.7, "HSE06": -12.8, "DD-PBE0": -13.5, "HISS": -13.7, "HSE06, relaxed": -12.9}, "standard_deviation": {"r²SCAN": 1.2, "HSE06": 1.3, "DD-PBE0": 1.3, "HISS": 1.7, "HSE06, relaxed": 1.3}}, "log10 of D at the edge, in cm²/s, at 400 °C": {"cells": 8, "mean": {"r²SCAN": -11.0, "HSE06": -11.1, "DD-PBE0": -11.6, "HISS": -11.8, "HSE06, relaxed": -11.2}, "standard_deviation": {"r²SCAN": 1.0, "HSE06": 1.1, "DD-PBE0": 1.1, "HISS": 1.4, "HSE06, relaxed": 1.1}}, "r²SCAN's_energy_at_charge_+1,_over_its_cell's_mean,_by_the_metals_about_the_O_eV": {"Ga2": "-0.52, with a standard deviation of 0.33 over 10 sites", "In3": "-0.23, with a standard deviation of 0.22 over 13 sites", "In2Ga": "-0.18, with a standard deviation of 0.35 over 150 sites", "InGa2": "0.00, with a standard deviation of 0.35 over 297 sites", "Ga3": "0.03, with a standard deviation of 0.39 over 168 sites", "In2Ga2": "0.13, with a standard deviation of 0.44 over 102 sites", "In3Ga": "0.16, with a standard deviation of 0.39 over 37 sites", "InGa3": "0.24, with a standard deviation of 0.33 over 42 sites", "Ga4": "0.44, with a standard deviation of 0.40 over 9 sites"}}